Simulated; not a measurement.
{"formula": "BaTe3", "space_group": "P-42_1m", "property": "band gap", "method": {"name": "HSE06, without phonons or spin–orbit coupling, but for the values that name the coupling", "program": "dft", "known_error": "In our tests on 150 semiconductors to which it gave 1 to 4 eV, HSE06 missed the measured gap by 0.3 eV on average, and was up to about 1 eV too narrow in ionic ones."}, "notes": ["HSE06's band edges were sought on its k-mesh, at points where the ground state's bands lie at or near their edges, and where its own levels pointed to a narrower gap. So a place that symmetry doesn't fix is usually taken from those bands, and is only rough.", "The change that spin–orbit coupling makes to the gap is from HSE06 made self-consistent with it.", "In our tests on 16 gaps under 4 eV, HSE06 with the coupling was 0.2 eV narrower than measured on average, and it can be 1 eV narrower in an ionic crystal.", "Coordinates of k are in the reciprocal axes of the conventional cell."], "structure": {"cell": {"a": 7.967, "c": 4.415}, "sites": [["Ba", "2a", 0, 0, 0], ["Te", "2c", 0, 0.5, 0.1175], ["Te", "4e", 0.2001, 0.7001, 0.4961]], "relaxed_in": "r²SCAN+rVV10", "starting_structure": "a calculated one from the Materials Project"}, "values": {"band_gap_eV": 1.5, "gap_type": "indirect", "valence_top_at": "near k = (0.06, 0.06, 0.5)", "conduction_bottom_at": "near k = (0, 0, 0.06)", "least_direct_gap_eV": 1.6, "least_direct_gap_at": "near k = (0, 0, 0.06)", "band_gap_with_spin_orbit_eV": 1.4, "gap_type_with_spin_orbit": "direct, or nearly so", "least_direct_gap_with_spin_orbit_eV": 1.4}, "ground_state": {"method": "r²SCAN+rVV10", "program": "dft", "energy_above_hull_meV_per_atom": 0, "band_gap_eV": 1.1, "band_gap_with_spin_orbit_eV": 1.0, "magnetic_order": "none"}, "run_times": {"this_property": ["HSE06 single point with band energies, 2 runs (8 atoms): 38 s (16 k-points, bands at 2 k-points) and 2.2 min (54 k-points, bands at 6 k-points) on 16 vCPUs (AMD EPYC).", "HSE06+SOC single point with band energies (8 atoms, 16 k-points, bands at 2 k-points): 1.9 min on 16 vCPUs (AMD EPYC).", "Together these used 76 vCPU-minutes."]}}